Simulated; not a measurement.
{"formula": "Li2Nb2SeS3", "space_group": "P3m1", "property": "lattice thermal conductivity", "of": {"temperature_K": 300}, "method": {"name": "the phonons' Boltzmann equation with three-phonon, four-phonon and isotope scattering, and wave-like tunnelling between branches, on forces from r²SCAN", "program": "The DFT code, phono3py 4.13 and FourPhonon 1.3, with our own scripts for the force constants", "known_error": "In our test of r²SCAN near 300 K on 44 crystals that are bonded in three dimensions, it lay typically 13% above single crystals' measured values and 50% above polycrystals', and one in ten was off by a factor of 2."}, "notes": ["Se and S are ordered here on sites with like surroundings, over which a real sample may mix them at random. The conductivity is the ordered model's. Scattering by disorder is left out, so the disordered alloy's may be several times lower, above all where it mixes unlike masses.", "The conductivity is a mean over directions, for the perfect lattice as it is at 0 K, whether or not that survives to this temperature.", "The force constants were fitted to the forces in 170 randomly displaced supercells, with Born charges found by perturbation theory with r²SCAN.", "The strongest bonds set the cubic forces' share, which says little of a loosely held atom.", "The carriers' medians are weighted by the heat that each mode carries, and that of the free path needn't be the product of the other two. These medians follow whichever modes still carry the heat, so more scattering can raise them.", "The carriers' speed along a direction is only its part that way, and the figures that name no direction are of the mean.", "Branches are counted from the lowest at each wavevector.", "The phonons' mesh has 1,445 wavevectors, and a listed mode's share of the heat is that of all its equivalent wavevectors together. The modes nearest Γ also stand for the longer waves that the mesh misses, so their shares, and those of the lowest frequencies, depend on the mesh.", "Tunnelling between branches is in the conductivity, and is left out of the shares of the heat and of the medians.", "The grains' walls are taken to scatter every phonon. The values by axis within one grain include tunnelling.", "An element's sites are numbered in the order in which the structure lists them.", "Wavevectors q are in the reciprocal axes of the conventional cell."], "structure": {"cell": {"a": 3.406, "c": 13.083}, "sites": [["Li", "1a", 0, 0, 0], ["Li", "1a", 0, 0, 0.4902], ["Nb", "1a", 0, 0, 0.2431], ["Nb", "1a", 0, 0, 0.7324], ["Se", "1b", "1/3", "2/3", 0.8625], ["S", "1b", "1/3", "2/3", 0.6137], ["S", "1c", "2/3", "1/3", 0.1235], ["S", "1c", "2/3", "1/3", 0.3623]], "relaxed_in": "r²SCAN", "starting_structure": "a calculated one from the Open Quantum Materials Database"}, "values": {"conductivity_W_per_m_K": 9.7, "conductivity_by_axis_W_per_m_K": {"a": 14, "b": 14, "c": 1.3}, "isotopically_pure_conductivity_W_per_m_K": 10, "conductivity_in_100_nm_grains_W_per_m_K": 7.1, "conductivity_by_axis_within_one_100_nm_grain_W_per_m_K": {"a": 10, "b": 10, "c": 0.85}, "frequency_below_which_heat_is_carried_in_100_nm_grains_cm-1": {"50%": 126, "90%": 169}, "percent_of_heat_by_the_lowest_three_branches_in_100_nm_grains": 46, "lattice_thermal_diffusivity_mm2_per_s": 4.4, "isochoric_heat_capacity_MJ_per_m3_K": 2.21, "heat_carriers": {"median_free_path_nm": 25, "median_speed_km_per_s": 3.0, "median_lifetime_ps": 10, "percent_of_heat_capacity_that_carries_half_the_heat": 4.1}, "heat_carriers_along_the_best_direction": {"median_speed_km_per_s": 2.5, "median_lifetime_ps": 10, "percent_of_heat_capacity_that_carries_half_the_heat": 2.7}, "heat_carriers_along_the_worst_direction": {"median_speed_km_per_s": 2.5, "median_lifetime_ps": 17, "percent_of_heat_capacity_that_carries_half_the_heat": 0.11}, "frequency_below_which_heat_is_carried_cm-1": {"50%": 121, "90%": 165}, "percent_of_heat_by_frequency_cm-1": {"0 to 40": 7, "40 to 60": 12, "60 to 80": 6, "80 to 100": 8, "100 to 120": 17, "120 to 140": 21, "140 to 160": 18, "160 to 180": 7, "180 to 200": 2, "over 200": 4}, "percent_of_heat_by_branch": {"1": 10, "2": 21, "3": 19, "4": 14, "5": 15, "6": 17, "7 to 24": 4}, "modes_that_carry_the_most_heat": [{"branch": 3, "at": "q = (1/17, 0, 0)", "equivalent_wavevectors": 6, "frequency_cm-1": 42, "speed_km_per_s": 6.2, "lifetime_ps": 56, "percent_of_heat": 5.7}, {"branch": 2, "at": "q = (1/17, 0, 0)", "equivalent_wavevectors": 6, "frequency_cm-1": 26, "speed_km_per_s": 3.8, "lifetime_ps": 77, "percent_of_heat": 2.9}, {"branch": 2, "at": "q = (1/17, 1/17, 0)", "equivalent_wavevectors": 6, "frequency_cm-1": 44, "speed_km_per_s": 3.7, "lifetime_ps": 33, "percent_of_heat": 0.9}, {"branch": 3, "at": "q = (0, 0, 1/5)", "equivalent_wavevectors": 2, "frequency_cm-1": 26, "speed_km_per_s": 5.1, "lifetime_ps": 46, "percent_of_heat": 0.8}, {"branch": 6, "at": "q = (2/17, 1/17, 0)", "equivalent_wavevectors": 12, "frequency_cm-1": 114, "speed_km_per_s": 4.6, "lifetime_ps": 11, "percent_of_heat": 0.7}, {"branch": 5, "at": "q = (2/17, 1/17, 0)", "equivalent_wavevectors": 12, "frequency_cm-1": 101, "speed_km_per_s": 4.3, "lifetime_ps": 13, "percent_of_heat": 0.7}, {"branch": 6, "at": "q = (3/17, 1/17, 0)", "equivalent_wavevectors": 12, "frequency_cm-1": 142, "speed_km_per_s": 4.1, "lifetime_ps": 14, "percent_of_heat": 0.7}, {"branch": 2, "at": "q = (1/17, 1/17, 1/5)", "equivalent_wavevectors": 12, "frequency_cm-1": 47, "speed_km_per_s": 3.6, "lifetime_ps": 15, "percent_of_heat": 0.7}], "heat_capacity_weighted_anharmonic_linewidth_percent_of_frequency": 1.6, "cubic_forces_at_classical_thermal_displacements_percent_of_harmonic": 14, "four_phonon_percent_of_heat_carrying_phonons_scattering": 6, "tunnelling_percent_of_conductivity": 2}, "ground_state": {"method": "r²SCAN", "program": "dft", "energy_above_hull_meV_per_atom": 7, "magnetic_order": "none"}, "notes_on_the_results": {"notes": ["The conductivity would be 8% higher without four-phonon scattering, and unchanged in the relaxation-time approximation.", "Our own correction for the longest sound waves, which phono3py's mesh samples poorly, gives 6% of the conductivity.", "By the fitted force constants, the lowest optical mode at Γ is 55 cm⁻¹, moving the atoms mostly perpendicular to c, with 57% of its kinetic energy on Nb (35% on Nb1 and 21% on Nb2), 27% on S (10% on S2 and 10% on S3) and 17% on Se; and the lowest mode of the waves that double the cell, at A, is 35 cm⁻¹, moving the atoms mostly perpendicular to c, with 46% of its kinetic energy on Nb (46% on Nb2), 38% on Se and 15% on S (14% on S1). Under 40 cm⁻¹ the fit can be off by tens of cm⁻¹, and can hide a weak instability. A mode can be low because its atoms are heavy, so these shares needn't show which atom is held most loosely.", "A separate calculation of its harmonic spectrum, by frozen waves, found no imaginary mode at its own wavevectors.", "The remaining notes are on the crystal's structure and ground state.", "At its size, the gap in r²SCAN is typically 20 to 40% too narrow, by our tests, and can be under half the real one."]}, "run_times": {"this_property": ["Drawing of randomly displaced supercells: 1 s on 4 vCPUs (AMD EPYC).", "r²SCAN single point, 120 runs: from 7 s (40 atoms, 12 k-points) to 26 s (40 atoms, 20 k-points) on 16 vCPUs (Intel Xeon), summing to 25 min.", "r²SCAN single point, 54 runs: from 12 s (24 atoms, 18 k-points) to 40 s (32 atoms, 15 k-points) on 4 vCPUs, summing to 22 min.", "r²SCAN DFPT permittivity and Born charges with their ground state (8 atoms, 225 k-points, further k-points of its own for the field's response): 32 s on 16 vCPUs (Intel Xeon).", "phono3py and FourPhonon, phonon Boltzmann transport with three-phonon scattering and randomly sampled four-phonon processes, after a fit of force constants to given forces (8 atoms, 1,445 three-phonon q-points): 6.0 min on 16 vCPUs (Intel Xeon).", "Together these used 10 vCPU-hours."]}}